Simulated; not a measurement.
{"formula": "CsCa2Cl5", "space_group": "Immm", "property": "band gap", "method": {"name": "HSE06, without phonons or spin–orbit coupling, but for the values that name the coupling", "program": "dft"}, "notes": ["Coordinates of k are in the reciprocal axes of the conventional cell."], "structure": {"cell": {"a": 4.228, "b": 7.028, "c": 14.748}, "sites": [["Cs", "2a", 0, 0, 0], ["Ca", "4j", 0.5, 0, 0.316], ["Cl", "2d", 0.5, 0, 0.5], ["Cl", "8l", 0, 0.2574, 0.3406]], "relaxed_in": "r²SCAN+rVV10", "starting_structure": "a guess, made by putting other elements into a known structure and scaling its cell"}, "values": {"band_gap_eV": 6.13, "gap_type": "indirect", "valence_top_at": "Γ", "conduction_bottom_at": "zone-boundary point k = (0, 0, 1)", "least_direct_gap_eV": 6.24, "least_direct_gap_at": "zone-boundary point k = (0, 0, 1)", "band_gap_with_spin_orbit_eV": 6.12}, "ground_state": {"method": "r²SCAN+rVV10", "program": "dft", "energy_above_hull_meV_per_atom": 23, "band_gap_eV": 5.13, "magnetic_order": "none"}, "notes_on_the_results": {"notes": ["The gap with spin–orbit coupling is HSE06's, less the 0.01 eV that the coupling takes from the gap in r²SCAN on this structure."], "on_the_method": {"known_error": "In our tests on 19 halides to which it gave over 6 eV, HSE06 was 2 eV narrower than the measured gap on average."}}, "run_times": {"this_property": ["HSE06 single point with band energies (8 atoms, 36 k-points, bands at 4 k-points): 17 s on 16 vCPUs (Intel Xeon).", "r²SCAN single point, 2 runs (8 atoms): 7 s (48 k-points) and 9 s (200 k-points) on 4 vCPUs (Intel Xeon).", "r²SCAN single point with band energies, 2 runs (8 atoms, 48 k-points): 6 s (bands at 15 k-points) and 11 s (bands at 63 k-points) on 4 vCPUs (Intel Xeon).", "r²SCAN+SOC single point with band energies (8 atoms, 48 k-points, with a search for the band edges over many further k-points): 22 s on 16 vCPUs (Intel Xeon).", "Together these used 13 vCPU-minutes.", "Of these, the runs added for a study of the band edges with spin–orbit coupling (methods run: r²SCAN, r²SCAN+SOC) used 8.1 vCPU-minutes.", "A calculation may also rest on runs that weren't added for it."]}}